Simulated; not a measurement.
{"formula": "Al2VBr8", "space_group": "C2/m", "property": "effective masses", "method": {"name": "r²SCAN+U+rVV10 without spin–orbit coupling or phonons, as the bare bands' conductivity masses, averaged over each edge's carriers at 300 K", "program": "The DFT code and BoltzTraP2 26.3.1"}, "notes": ["A carrier's mass is the harmonic mean over directions.", "The distance to the next band is the least at one k-point, among the states within 0.1 eV of the edge.", "The moments are held in their order, which a real crystal may have lost at 300 K. Another order, even of nearly the same energy, can halve or double a heavy mass.", "Values are capped at 50 mₑ. A heavier mass is only rough, and the interpolation's noise can make it far too light.", "These masses can depend strongly on the U, and with the same U two codes differed by a quarter in one of our tests. Real carriers in such a crystal may hop as small polarons, which are left out.", "The remaining notes are on the crystal's structure and ground state.", "In our tests on five chlorides and bromides, the gap in r²SCAN with a U was up to 1.5 eV too narrow.", "r²SCAN+U+rVV10 can choose the wrong magnetic order, or give one to a crystal that really has none."], "caution": "Some of these results are doubtful; see the notes after them.", "values": {"electron_mass_mₑ": 14, "electron_masses_by_direction_mₑ": {"at 21° from [101]": 6.2, "along b": 23, "at 18° from [10−1]": "over 50"}, "electron_density_of_states_mass_mₑ": 6.6, "effective_density_of_conduction_states_at_300_K_per_cm3": 4.3e+20, "distance_to_the_next_conduction_band_of_its_spin_eV": 0.11, "hole_mass_mₑ": 46, "hole_masses_by_direction_mₑ": {"along b": 26, "at 21° from [101]": "over 50", "at 19° from [10−1]": "over 50"}, "hole_density_of_states_mass_mₑ": 11, "effective_density_of_valence_states_at_300_K_per_cm3": 8.7e+20, "distance_to_the_next_valence_band_of_its_spin_eV": 0.06}, "structure": {"cell": {"a": 13.254, "b": 8.034, "c": 6.258, "beta": 93.37}, "sites": [["Al", "4i", 0.1754, 0, 0.6249], ["V", "2a", 0, 0, 0], ["Br", "4i", 0.1708, 0, 0.252], ["Br", "4i", 0.3406, 0, 0.7366], ["Br", "8j", 0.0857, 0.2244, 0.7585]], "relaxed_in": "r²SCAN+U+rVV10 (U = 1 eV on V)", "starting_structure": "a calculated one from the Open Quantum Materials Database"}, "ground_state": {"method": "r²SCAN+U+rVV10", "program": "dft", "energy_above_hull_meV_per_atom": 7, "magnetic_order": "antiferromagnetic"}, "notes_on_the_results": {"notes": ["Electrons: 6.24 mₑ at 21° from [101], 23.1 along b and 92 at 18° from [10−1], with a harmonic mean of 14.0. Their density-of-states mass, with all bands and valleys, is 6.63 mₑ. At the edge's own wavevector, the next band of its spin lies 0.22 eV higher. Among the states within 0.1 eV of the edge, that vertical distance falls to about 0.11 eV.", "Holes: 25.6 mₑ along b, 60 at 21° from [101] and 100 at 19° from [10−1], with a harmonic mean of 45.7. Their density-of-states mass, with all bands and valleys, is 10.6 mₑ. At the edge's own wavevector, the next band of its spin lies 0.12 eV lower. Among the states within 0.1 eV of the edge, that vertical distance falls to about 0.06 eV.", "The magnetic cell is twice as large as the crystal's primitive cell. That folds the bands, so the next band can be the same one, brought from another wavevector.", "The remaining notes are on the crystal's structure and ground state.", "The crystal's relaxation moved far from the starting structure.", "The crystal lies 7 meV per atom above another structure of this formula, one built by analogy with a form of Al₂VCl₈, in space group C2/c."], "on_the_method": {"known_error": "We have no test on magnets or on bands as narrow as its electrons' and holes', whose masses depend strongly on the functional and the U, and whose real carriers often hop as small polarons."}}, "run_times": {"this_property": ["r²SCAN+U+rVV10 single point with band energies, 5 runs (22 atoms, 72 k-points, spin-polarised): from 27 s (bands at 14 k-points) to 2.3 min (bands at 320 k-points) on 16 vCPUs, summing to 6.1 min.", "BoltzTraP2, band interpolation and Boltzmann transport (22 atoms, 12 bands, 84 irreducible k-points): 3 s on 4 vCPUs (AMD EPYC).", "Together these used 97 vCPU-minutes."]}}